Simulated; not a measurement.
{"formula": "Cs2VF4", "space_group": "I4/mmm", "property": "magnetic ground state among collinear orders", "method": {"name": "r²SCAN+U (U = 1 eV on V)", "program": "dft", "known_error": "On oxides and halides with a U in our tests, it told rightly whether a magnet has a net moment or is an antiferromagnet in 158 of 184, missed measured ordered moments by 0.3 μB on average, and gave an order to 10 of 11 that really have none. Its competing phases and elements may have used any of our builds. Put on one zero, their energies agreed within 0.13 meV per atom in nine of ten, but about one magnetic run in fifty ended in another state."}, "notes": ["The moments are spins alone, and a site's is that within a sphere whose radius is about 0.4 of its atom's shortest bond.", "In our tests on five chlorides and bromides, the gap in r²SCAN with a U was up to 1.5 eV too narrow. We have tested no fluoride, whose gap may be several eV too narrow."], "caution": "Some of these results are doubtful; see the notes after them.", "values": {"magnetic_order": "antiferromagnetic", "kind_of_order_is_decided_in_this_method": true, "net_moment_μB_per_formula_unit": 0.0, "site_moments_μB": {"V": [2.27, -2.27]}, "list_of_orders": [{"order": "the ground state's order (spins opposed in all of the V–V pairs at 4.27 Å and half at 7.97 Å)", "energy_meV_per_magnetic_atom": -17.0}, {"order": "spins opposed in half of the V–V pairs at 4.27 Å and half at 7.97 Å", "energy_meV_per_magnetic_atom": -8.5}, {"order": "spins opposed in none of the V–V pairs at 4.27 Å and all at 7.97 Å", "energy_meV_per_magnetic_atom": 0.0}, {"order": "parallel spins", "energy_meV_per_magnetic_atom": 0}]}, "structure": {"cell": {"a": 4.27, "c": 14.757}, "sites": [["Cs", "4e", 0, 0, 0.3514], ["V", "2a", 0, 0, 0], ["F", "4c", 0, 0.5, 0], ["F", "4e", 0, 0, 0.1411]], "relaxed_in": "r²SCAN+U (U = 1 eV on V)", "starting_structure": "a calculated one from the Alexandria database"}, "ground_state": {"method": "r²SCAN+U", "program": "dft", "energy_above_hull_meV_per_atom": 0}, "notes_on_the_results": {"notes": ["By their coarse meshes of k-points, the list's energies can be several meV off.", "Spins are opposed in all of the V–V pairs at 4.27 Å and in none at 6.04 Å. The spins form alternating (110) layers, 3.0 Å apart. The pairs that F bridges at over 140° are V–F–V at 4.27 Å (180°), all opposed.", "This is the lowest state found from five collinear starts. The list's distances and energies, per V, are from rougher runs with fewer k-points, on the structure relaxed from parallel spins. With the full k-points, and relaxed only where that promised a gain, this state lies 16.9 meV per V below parallel spins. Relaxing this order promised next to no gain, so its structure is the one to which the parallel start relaxed. The list leaves out the state without moments, which lies at +3299."]}}